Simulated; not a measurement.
{"formula": "HfC", "space_group": "Fm-3m", "property": "relaxed structure and ground state", "method": {"name": "r²SCAN-L", "program": "VASP 6.6.1", "in_general": "The crystal is relaxed with density functional theory in VASP, a plane-wave PAW code, using r²SCAN-L, a meta-GGA functional that takes the density's Laplacian in place of the orbitals' kinetic energy, with spin. DFT starts from a learned potential's guess (PET-MAD or PET-OMat) where that lies near the starting structure, and from the starting structure too where the guess goes far. A few collinear magnetic orders are tried wherever a moment survives, and the relaxation keeps the starting symmetry unless such an order lowers it. All this is at 0 K, for perfectly ordered crystals, without zero-point energy, spin–orbit coupling, a Hubbard U or long-range dispersion forces. VASP gives the energies, forces and stresses, and our own optimiser moves the atoms and the cell, with the stress corrected for the finite cutoff. With moments it converges badly in VASP at these settings. In our tests on 16 small magnets a tenth of its runs failed, and only four crystals had a result after four or more hours on 16 CPUs. Four elements that it doesn't take here converged in it to energies that seem too low by over 0.1 eV per atom, and a compound could do the same.", "caveats": ["In our tests this functional took one or more elements, which it isn't run on, to energies that seem too low by over 0.1 eV per atom. A compound could do the same."]}, "structure": {"cell": {"a": 4.651}, "sites": [["Hf", "4a", 0, 0, 0], ["C", "4b", 0.5, 0.5, 0.5]], "relaxed_in": "r²SCAN-L", "starting_structure": "a calculated one from the Materials Project", "before_relaxation": {"space_group": "Fm-3m", "cell": {"a": 4.634}, "sites": [["Hf", "4a", 0, 0, 0], ["C", "4b", 0.5, 0.5, 0.5]]}}, "values": {"volume_Å3_per_atom": 12.58, "density_g_per_cm3": 12.58, "formation_energy_eV_per_atom": -1.006, "band_gap_eV": 0.0, "magnetic_order": "none"}, "notes_on_the_results": {"notes": ["Relaxed HfC: space group Fm-3m, 2 atoms in the primitive cell, 12.58 Å³ per atom, 12.58 g/cm³", "Neighbours: Hf has 6 C at 2.33 Å and 12 Hf at 3.29 Å [HfC₆ octahedron]. C has 6 Hf at 2.33 Å.", "Formation energy: −1.006 eV per atom, from hcp Hf (space group P6_3/mmc) and graphite (space group P6_3/mmc).", "Magnetism: no moments. No lower state came from starting with parallel spins.", "Band gap (r²SCAN-L): none, so it is a metal. Its electrons could fill whole bands, but these overlap the next by at least 1.39 eV. The density of states at the Fermi level, averaged over about 0.1 eV, is 0.12 per eV per atom."]}, "run_times": {"this_calculation": ["VASP, r²SCAN-L single point, 3 runs (2 atoms, light settings): from 26 s (12×12×12 k-mesh) to 29 s (6×6×6 k-mesh, spin-polarised) on 4 vCPUs (Intel Xeon), summing to 83 s.", "The learned potential PET-OMat, finite-difference Hessian to precondition DFT's relaxation, 2 runs (2 atoms): 8 to 9 s each on 4 vCPUs.", "VASP, r²SCAN-L relaxation, 2 runs (2 atoms, 3 steps): 53 s (12×12×12 k-mesh) and 97 s (16×16×16 k-mesh) on 4 vCPUs.", "VASP, r²SCAN-L single point with band energies (2 atoms, 12×12×12 k-mesh, bands at 145 k-points): 33 s on 4 vCPUs (Intel Xeon).", "Together these used 19 vCPU-minutes."]}}